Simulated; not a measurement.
{"title": "On LaCl₃(10-10), one La atom takes 2 SCH₃ in exchange for the surface's halide", "sort": "ligand exchange", "process": "A model of a step in thermal atomic layer etching. Materials and reagents are varied systematically, so this pair needn't be a known or workable etch.", "surface": "LaCl₃(10-10). The reacting atom is one of the top La atoms, chosen for its low coordination. It starts with 8 Cl as neighbours, of which no Cl is terminal.", "notation": "Each energy is that of its equation's right side less the left, so it's negative where energy is released. What isn't in square brackets is a gas.", "series": [{"series": "On chlorides, heavier halides and chlorinated surfaces, a metal atom takes 2 SCH₃ in exchange for the surface's halide", "what_changes": "the surface", "here": "LaCl₃(10-10)"}, {"series": "On LaCl₃(10-10), one La atom takes 2 of an anionic ligand in exchange for the surface's halide", "what_changes": "the ligand", "here": "SCH₃"}, {"series": "On LaCl₃(10-10), one La atom takes one SCH₃ after another", "what_changes": "their number", "here": 2}], "method": {"slab": "The slab was cut from the crystal, at r²SCAN+rVV10's lattice, as a stoichiometric and nonpolar one whose ending the learned potential PET-MAD chose. Both its sides were relaxed in r²SCAN+rVV10 before its lowest atoms were held. For this record DFT relaxed all but the 24 held atoms of the slab's 96 (La₂₄Cl₇₂), in a periodic cell of 14.92 by 15.09 Å at 60° (1.96 nm²) that is 32.5 Å high.", "dft": "Plane-wave PAW DFT in our DFT code, with a cutoff of 570 eV (around which the plane waves fade out), the Γ point alone, Gaussian smearing of 0.02 eV and a dipole correction. Each gas is one molecule in a box, at the same cutoff. Structures were converged on r²SCAN+rVV10's own forces, to 0.03 eV/Å unless a doubt says otherwise, by our optimiser, in which a learned potential only chooses the next point. Each energy is then a single point with a search for lower electronic states, magnetic ones included. The values in HSE06-D3(BJ), rev-vdW-DF2, RPBE and ωB97M-V are such single points on r²SCAN+rVV10's structures, and not those methods' own minima or saddles. RPBE has no dispersion term, so can put a state that dispersion binds, as it does a large adsorbed molecule, far too high.", "search": "Each changed surface was searched with the potential PET-MAD-S 1.6, learned from r²SCAN without spin, with D3(BJ) added, in 144 to 480 relaxations from random starts, short hot dynamics, ligands placed anew and hops of anions. Only forms in which every ligand is whole and bonded to the reacting atom, and no other metal atom has moved by over 1.6 Å, were counted. Those counts include a deeper search, from new starts and with more moves of anions, for the surface with 2 SCH₃ on its La atom and 2 Cl fewer and the surface without its La atom and 3 Cl. The vacancy was also searched without the limit on moves, which gained 0.1 eV at most. Molecules' shapes and spins were searched with the learned potential OrbMol-v2. DFT relaxed the lowest one or few of each, and its own lowest is given. A lower form may exist.", "crystal": "The bulk crystal is LaCl₃ in the space group P6_3/m, relaxed in r²SCAN+rVV10, with a 4×4×5 mesh of k-points."}, "known_errors": ["This sort missed our check against the temperatures at which chlorosilanes and TiCl₄ begin to etch fluoride powders, which tests only an order. Over 17 cases, the energy of an atom's whole removal from one flat face in r²SCAN+rVV10 put 28 of 38 like pairs (74%) in the measured order, where the mark was 75% and chance gives 50%. Those cases rest on seven slabs, and no other ligand or sort of surface was tested.", "A search with twice the effort and another seed led DFT to a form of one of the changed surfaces over 0.1 eV lower in 11 of 46 repeated cases (by up to 1.33 eV). Those repeats were made without any deeper search. On halides, slabs with 1.5 to 2.1 times the atoms changed 12 cases' energies by 0.076 eV on average (2.1% of their mean size), and by at most 0.22. VASP, on the same structures and where it found the same total moments, changed 26 cases' energies by 0.035 eV on average (1.3% of their mean size), and by at most 0.18. A finer k-mesh changed 24 cases' energies by 0.007 eV on average (0.2% of their mean size), and by at most 0.08.", "With two or more ligands on the atom, one search alone can miss a far lower form. ", "Molecules and crystals passed our check of the changes between like cases, against measured or tabulated enthalpies, which include the vibrations that these energies lack. r²SCAN+rVV10's mean errors, with their shares of the enthalpies' mean size, were 0.17 eV (5%) for 19 sublimations of halides, 0.10 eV (9%) for 13 gaseous dimers and adducts, 0.31 eV (33%) for 9 gas reactions that each exchange two to four F for Cl (half of it from InF₃ alone) and 0.33 eV (35%) for 4 reactions that form gaseous acetylacetonates. In the first two groups its values mostly lie above the enthalpies. On r²SCAN+rVV10's structures the four shares were 4, 8, 50 and 52% in HSE06-D3(BJ); 11, 10, 39 and 46% in rev-vdW-DF2; 43, 42, 41 and 53% in RPBE; 4, 5, 35 and 24% in ωB97M-V.", "Energies are electronic ones, extrapolated to no smearing, with no zero-point, thermal or entropy terms and no spin–orbit coupling. They hold for this slab and coverage, and the slab's size wasn't varied for this case.", "These are differences between minima. No barrier was calculated, nor any decomposition of the ligands, and each gas is the one written molecule, though some would condense or form larger ones."], "values": [{"quantity": "energy to take up the last ligand from its acid", "definition": "[the surface with 1 SCH₃ on its La atom and 1 Cl fewer] + CH₃SH → [the surface with 2 SCH₃ on its La atom and 2 Cl fewer] + HCl", "eV": {"r²SCAN+rVV10": 0.44, "HSE06-D3(BJ)": 0.33, "rev-vdW-DF2": 0.41, "RPBE": 0.64, "ωB97M-V": 0.47}, "agreement": "The 4 methods with dispersion agree on the sign, and span 0.14 eV, or 32% of r²SCAN+rVV10's value. RPBE, without dispersion, has the same sign as r²SCAN+rVV10."}, {"quantity": "energy for the atom to leave with its ligands", "definition": "[the surface with 2 SCH₃ on its La atom and 2 Cl fewer] → [the surface without its La atom and 3 Cl] + LaCl(SCH₃)₂", "eV": {"r²SCAN+rVV10": 5.76, "HSE06-D3(BJ)": 6.15, "rev-vdW-DF2": 5.37, "RPBE": 2.72, "ωB97M-V": 6.3}, "agreement": "The 4 methods with dispersion agree on the sign, and span 0.93 eV, or 16% of r²SCAN+rVV10's value. RPBE, without dispersion, has the same sign as r²SCAN+rVV10."}, {"quantity": "energy for the atom to leave as its plain halide", "definition": "[the starting surface] → [the surface without its La atom and 3 Cl] + LaCl₃", "eV": {"r²SCAN+rVV10": 4.93, "HSE06-D3(BJ)": 5.1, "rev-vdW-DF2": 4.51, "RPBE": 2.21, "ωB97M-V": 5.44}, "agreement": "The 4 methods with dispersion agree on the sign, and span 0.93 eV, or 19% of r²SCAN+rVV10's value. RPBE, without dispersion, has the same sign as r²SCAN+rVV10."}, {"quantity": "energy of the whole removal from this site", "definition": "[the starting surface] + 2 CH₃SH → [the surface without its La atom and 3 Cl] + LaCl(SCH₃)₂ + 2 HCl", "eV": {"r²SCAN+rVV10": 6.63, "HSE06-D3(BJ)": 6.76, "rev-vdW-DF2": 6.17, "RPBE": 3.99, "ωB97M-V": 7.22}, "agreement": "The 4 methods with dispersion agree on the sign, and span 1.05 eV, or 16% of r²SCAN+rVV10's value. RPBE, without dispersion, has the same sign as r²SCAN+rVV10."}, {"quantity": "energy of the whole removal from the bulk crystal", "definition": "[one La atom's share of the bulk crystal] + 2 CH₃SH → LaCl(SCH₃)₂ + 2 HCl", "eV": {"r²SCAN+rVV10": 5.19, "HSE06-D3(BJ)": 5.31, "rev-vdW-DF2": 4.85, "RPBE": 3.28, "ωB97M-V": 5.57}, "agreement": "The 4 methods with dispersion agree on the sign, and span 0.72 eV, or 14% of r²SCAN+rVV10's value. RPBE, without dispersion, has the same sign as r²SCAN+rVV10."}], "states": {"about": "All of these are r²SCAN+rVV10's, unless a key names another method. An atom's number is its place in the cell, and a bonded neighbour is any atom within about 1.3 times the sum of the covalent radii. A slab's gap and edges are those of the whole thin slab at its k-points, surface states and underside included, so they aren't the material's own. Where a molecule has no bound empty level, its LUMO is a state of its box. The dipole is the whole cell's, and is positive where its positive end is on top. Numbers differ from state to state. Positions are those of the reacting atom, its ligands and their bonded neighbours, or of the atoms around a vacancy, with the vacuum along +z.", "each": [{"state": "the starting surface", "formula": "La₂₄Cl₇₂", "bonded_neighbours_Å": {"La22": "8 Cl at 2.87 to 3.00"}, "bonds_that_tie_it_to_the_surface_Å": {"La22": [2.87, 2.87, 2.89, 2.93, 2.95, 2.95, 3.0, 3.0]}, "bader_charges_e": {"La22": 2.14}, "gap_eV": {"r²SCAN+rVV10": 4.34, "HSE06-D3(BJ)": 5.71}, "band_edges_from_the_vacuum_eV": {"r²SCAN+rVV10": {"highest_filled": -8.01, "lowest_empty": -3.68}, "HSE06-D3(BJ)": {"highest_filled": -8.57, "lowest_empty": -2.87}}, "dipole_e_Å": -0.01, "positions_Å": "La22 11.19 1.09 16.20; Cl56 10.42 -1.09 14.37; Cl57 13.23 -1.09 16.48; Cl65 12.98 1.09 13.88; Cl75 10.42 3.28 14.37; Cl76 13.23 3.28 16.48; Cl77 8.31 1.09 15.90; Cl85 10.32 -1.09 17.85; Cl89 10.31 3.28 17.85"}, {"state": "the surface with 1 SCH₃ on its La atom and 1 Cl fewer", "formula": "La₂₄CH₃SCl₇₁", "other_starts_relaxed_by_dft_lie_higher_by_eV": [0.05, 0.11, 0.24], "bonded_neighbours_Å": {"La22": "Cl88 2.89, Cl76 2.90, Cl84 2.90, Cl56 2.95, Cl74 2.96, Cl64 2.96, Cl75 3.00, S96 3.00"}, "bonds_that_tie_it_to_the_surface_Å": {"La22": [2.89, 2.9, 2.9, 2.95, 2.96, 2.96, 3.0]}, "ligands'_bonds_to_metal_atoms_Å": ["SCH₃: S96–La14 3.00, S96–La17 2.96, S96–La22 3.00"], "rise_from_its_starting_place_Å": 0.02, "bader_charges_e": {"La22": 2.12, "S96": -0.67, "sum over the ligands": -0.58}, "gap_eV": {"r²SCAN+rVV10": 3.65, "HSE06-D3(BJ)": 4.91}, "dipole_e_Å": 0.17}, {"state": "the surface with 2 SCH₃ on its La atom and 2 Cl fewer", "formula": "La₂₄C₂H₆S₂Cl₇₀", "other_starts_relaxed_by_dft_lie_higher_by_eV": [0.01, 0.05, 0.11], "bonded_neighbours_Å": {"La22": "Cl76 2.90, Cl87 2.90, Cl64 2.96, Cl56 2.97, Cl74 2.97, Cl75 3.00, S100 2.91, S95 3.00"}, "bonds_that_tie_it_to_the_surface_Å": {"La22": [2.9, 2.9, 2.96, 2.97, 2.97, 3.0]}, "ligands'_bonds_to_metal_atoms_Å": ["SCH₃: S95–La14 3.00, S95–La17 2.98, S95–La22 3.00", "SCH₃: S100–La14 2.92, S100–La22 2.91"], "rise_from_its_starting_place_Å": 0.02, "bader_charges_e": {"La22": 2.08, "S95": -0.67, "S100": -0.65, "sum over the ligands": -1.18}, "gap_eV": {"r²SCAN+rVV10": 3.12, "HSE06-D3(BJ)": 4.36}, "band_edges_from_the_vacuum_eV": {"r²SCAN+rVV10": {"highest_filled": -6.51, "lowest_empty": -3.39}, "HSE06-D3(BJ)": {"highest_filled": -6.98, "lowest_empty": -2.62}}, "dipole_e_Å": 0.3, "positions_Å": "La14 11.17 -3.30 16.23; La17 14.95 -1.09 14.08; La22 11.17 1.11 16.22; Cl56 10.44 -1.09 14.38; Cl64 12.98 1.10 13.87; Cl74 10.40 3.31 14.37; Cl75 13.22 3.29 16.49; Cl76 8.29 1.07 15.93; Cl87 10.29 3.33 17.88; S95 13.19 -1.09 16.49; C96 14.04 -1.10 18.11; H97 14.66 -1.99 18.18; H98 13.28 -1.09 18.89; H99 14.67 -0.21 18.17; S100 10.52 -1.08 18.01; C101 8.86 -1.04 18.77; H102 8.09 -1.30 18.05; H103 8.67 -0.03 19.15; H104 8.84 -1.74 19.60"}, {"state": "CH₃SH", "formula": "CH₄S", "bonded_neighbours_Å": {"H1": "S2 1.34"}, "bader_charges_e": {"H1": -0.06, "S2": 0.02}}, {"state": "HCl", "formula": "HCl", "bonded_neighbours_Å": {"H1": "Cl2 1.28"}, "bader_charges_e": {"H1": 0.29, "Cl2": -0.29}}, {"state": "the surface without its La atom and 3 Cl", "formula": "La₂₃Cl₆₉", "other_starts_relaxed_by_dft_lie_higher_by_eV": [0.01, 0.19, 0.56], "bonded_neighbours_Å": {"Cl55": "La13 2.77, La14 2.88", "Cl73": "La21 2.77, La20 2.88", "Cl63": "La17 2.80, La16 2.80", "Cl85": "La20 2.76, La16 2.98", "Cl81": "La14 2.76, La17 2.98", "La14": "Cl81 2.76, Cl54 2.85, Cl55 2.88, Cl59 2.89, Cl82 2.90, Cl56 2.90, Cl76 2.94", "La20": "Cl85 2.76, Cl61 2.85, Cl73 2.88, Cl84 2.89, Cl68 2.89, Cl70 2.90, Cl69 2.93", "La16": "9 Cl at 2.80 to 3.09"}, "gap_eV": {"r²SCAN+rVV10": 4.16, "HSE06-D3(BJ)": 5.48}, "dipole_e_Å": 0.16, "positions_Å": "La14 18.58 9.74 15.98; La16 22.20 16.32 14.21; La20 18.58 18.67 15.98; Cl55 17.50 12.23 15.02; Cl63 20.38 14.20 14.05; Cl73 17.50 16.18 15.02; Cl81 20.50 11.62 16.61; Cl85 20.50 16.79 16.61"}, {"state": "LaCl(SCH₃)₂", "formula": "LaC₂H₆S₂Cl", "other_starts_relaxed_by_dft_lie_higher_by_eV": [0.06], "bonded_neighbours_Å": {"La1": "Cl2 2.62, H12 2.64, S8 2.66, S3 2.67, C9 3.11"}, "bader_charges_e": {"La1": 1.92, "Cl2": -0.73, "S3": -0.59, "S8": -0.55}, "homo_lumo_gap_eV": {"r²SCAN+rVV10": 3.58, "HSE06-D3(BJ)": 3.99}, "positions_Å": "La1 9.97 9.88 8.64; Cl2 9.95 12.46 8.21; S3 7.82 8.43 8.03; C4 7.01 9.89 7.29; H5 6.80 9.71 6.24; H6 7.63 10.80 7.35; H7 6.08 10.10 7.82; S8 11.95 8.74 10.00; C9 11.00 7.19 9.81; H10 11.59 6.45 9.27; H11 10.73 6.80 10.79; H12 10.06 7.31 9.24"}, {"state": "LaCl₃", "formula": "LaCl₃", "bonded_neighbours_Å": {"La1": "Cl3 2.58, Cl4 2.58, Cl2 2.58"}, "bader_charges_e": {"La1": 2.07, "Cl4": -0.69}}]}, "run_times": ["r²SCAN+rVV10 relaxation in our DFT code, with the learned potential PET-MAD choosing the steps, 17 runs (92 to 104 atoms): 38 to 181 s each on 16 vCPUs (AMD EPYC, Intel Xeon).", "r²SCAN+rVV10 single point in our DFT code, with a search for lower electronic states, 17 runs (92 to 104 atoms): 76 to 333 s each on 16 vCPUs (AMD EPYC, Intel Xeon).", "search for low forms with the learned potential PET-MAD and D3(BJ), 7 runs (92 to 104 atoms): 737 to 2,035 s each on 16 vCPUs (AMD EPYC, Intel Xeon).", "search for low forms with the learned potential PET-MAD and D3(BJ) (96 atoms): 1,406 s on 32 vCPUs (AMD EPYC).", "rev-vdW-DF2 single point in our DFT code, with a search for lower electronic states, 5 runs (92 to 104 atoms): 58 to 224 s each on 16 vCPUs (AMD EPYC, Intel Xeon).", "RPBE single point in our DFT code, with a search for lower electronic states, 5 runs (92 to 104 atoms): 40 to 186 s each on 16 vCPUs (AMD EPYC, Intel Xeon).", "HSE06-D3(BJ) single point in our DFT code, with a search for lower electronic states, 3 runs (92 to 96 atoms): 18 to 22 s each on one H200.", "ωB97M-V single point in our DFT code, with a search for lower electronic states, 3 runs (96 to 104 atoms): 46 to 77 s each on one H100.", "HSE06-D3(BJ) single point in our DFT code, with a search for lower electronic states, 2 runs (100 to 104 atoms): 20 s each on one H100.", "search for a molecule's low forms with the learned potential OrbMol-v2, 4 runs (2 to 12 atoms): 9 to 27 s each on 8 vCPUs (AMD EPYC, Intel Xeon).", "r²SCAN+rVV10 relaxation of a molecule in our DFT code, with the learned potential OrbMol-v2 choosing the steps, 5 runs (2 to 12 atoms): 13 to 71 s each on 16 vCPUs (AMD EPYC, Intel Xeon).", "r²SCAN+rVV10 single point of a molecule in our DFT code, with a search for lower electronic states, 4 runs (2 to 12 atoms): 37 to 77 s each on 8 vCPUs (AMD EPYC).", "rev-vdW-DF2 single point of a molecule in our DFT code, with a search for lower electronic states, 4 runs (2 to 12 atoms): 21 to 63 s each on 8 vCPUs (AMD EPYC, AMD EPYC 9755).", "RPBE single point of a molecule in our DFT code, with a search for lower electronic states, 4 runs (2 to 12 atoms): 9 to 40 s each on 8 vCPUs (AMD EPYC, AMD EPYC 9755).", "HSE06-D3(BJ) single point of a molecule in our DFT code, with a search for lower electronic states, 3 runs (2 to 6 atoms): 17 to 31 s each on 8 vCPUs (AMD EPYC).", "ωB97M-V single point of a molecule in our DFT code, with a search for lower electronic states, 3 runs (2 to 6 atoms): 60 to 85 s each on 8 vCPUs (AMD EPYC).", "ωB97M-V single point in our DFT code, with a search for lower electronic states, 2 runs (92 atoms): 45 to 48 s each on one H200.", "a run of our DFT code that needed more memory (12 atoms): 50 s on 8 vCPUs (AMD EPYC).", "r²SCAN+rVV10 single point of a molecule in our DFT code, with a search for lower electronic states (12 atoms): 52 s on 16 vCPUs (AMD EPYC).", "HSE06-D3(BJ) single point of a molecule in our DFT code, with a search for lower electronic states (12 atoms): 13 s on one H100.", "ωB97M-V single point of a molecule in our DFT code, with a search for lower electronic states (12 atoms): 21 s on one H100.", "r²SCAN+rVV10 single point of the bulk crystal in our DFT code, with a search for lower electronic states (8 atoms): 7 s on 16 vCPUs (AMD EPYC).", "rev-vdW-DF2 single point of the bulk crystal in our DFT code, with a search for lower electronic states (8 atoms): 5 s on 16 vCPUs (AMD EPYC).", "RPBE single point of the bulk crystal in our DFT code, with a search for lower electronic states (8 atoms): 5 s on 16 vCPUs (AMD EPYC).", "HSE06-D3(BJ) single point of the bulk crystal in our DFT code, with a search for lower electronic states (8 atoms): 97 s on 16 vCPUs (AMD EPYC).", "ωB97M-V single point of the bulk crystal in our DFT code, with a search for lower electronic states (8 atoms): 18 s on one H200."]}